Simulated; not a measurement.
{"formula": "Ba2CePaSb4", "space_group": "P2/m", "property": "relaxed structure and formation energy", "method": {"name": "r²SCAN+rVV10", "program": "dft", "known_error": "On compounds of Pa to Cm in our tests, with or without rVV10, it missed over 50 measured formation enthalpies by 0.07 to 0.08 eV per atom and 147 volumes by 2.2% on average. Its competing phases and elements may have used any of our builds. Put on one zero, their energies agreed within 0.13 meV per atom in nine of ten, but about one magnetic run in fifty ended in another state."}, "notes": ["A learned potential took the relaxation's first steps, and DFT finished it. No distortion of lower symmetry was looked for, except any that an order of spins or orbitals brings, so the crystal may be unstable against one.", "The values with spin–orbit coupling rest on a further run, with no atom moved and the spins started along c. All the others leave it out. With Pa to Cm we haven't tested the coupling's effect on the formation energy against measurement, and it can differ much between functionals and between programs.", "The hull is built from a list of measured and predicted phases of these elements, in the same method. Most of those were relaxed by a learned potential and then loosely by DFT, which in a few left the potential's cell as it was.", "In our tests the cohesive energies of Th to Cm missed by up to 1 eV per atom.", "A label such as Ba1 counts that element's sites, in the structure's order.", "Our list of phases has no other structure of this formula, so none was compared.", "Few compounds of Pa have been made, so a missing competing phase is likelier than usual.", "r²SCAN leaves the 4f electron of trivalent Ce at the Fermi level, which can make an insulator a metal. A partly filled 4f shell has several states in r²SCAN, and a calculation can end in one that is up to 0.1 eV per atom above the lowest.", "Protactinium has no stable isotope, so this crystal is radioactive.", "Its gap is called direct or indirect in the zone of the magnetic cell, which is twice as large as the crystal's primitive cell and folds its bands.", "Its two gaps alone don't show whether spin–orbit coupling has inverted the bands.", "r²SCAN+rVV10 can choose the wrong magnetic order, or give one to a crystal that really has none.", "The moment on Ce is the spin alone, without the orbital moment, which opposes the spin and is usually larger."], "caution": "Some of these results are doubtful; see the notes after them.", "structure": {"cell": {"a": 8.028, "b": 4.65, "c": 8.313, "beta": 108.75}, "sites": [["Ba", "1a", 0, 0, 0], ["Ba", "1e", 0.5, 0.5, 0], ["Ce", "1f", 0, 0.5, 0.5], ["Pa", "1g", 0.5, 0, 0.5], ["Sb", "2m", 0.2527, 0, 0.7141], ["Sb", "2n", 0.2756, 0.5, 0.2906]], "relaxed_in": "r²SCAN+rVV10", "before_relaxation": {"source": "a calculated one from the Alexandria database", "space_group": "P2/m", "cell": {"a": 8.059, "b": 4.656, "c": 8.345, "beta": 108.75}, "sites": [["Ba", "1a", 0, 0, 0], ["Ba", "1e", 0.5, 0.5, 0], ["Ce", "1f", 0, 0.5, 0.5], ["Pa", "1g", 0.5, 0, 0.5], ["Sb", "2m", 0.2473, 0, 0.7105], ["Sb", "2n", 0.2732, 0.5, 0.2924]]}}, "values": {"formation_energy_eV_per_atom": -1.141, "energy_above_hull_meV_per_atom": 3, "cohesive_energy_eV_per_atom": 4.5, "band_gap_eV": 0.1, "gap_is_direct": true, "least_direct_gap_eV": 0.1, "density_g_per_cm3": 6.4, "volume_Å3_per_atom": 36.73, "magnetic_order": "antiferromagnetic", "kind_of_order_is_decided_in_this_method": false, "net_moment_μB_per_formula_unit": 0.0, "formation_energy_with_spin_orbit_eV_per_atom": -1.157, "band_gap_with_spin_orbit_eV": 0.1, "dimensions_of_bonding": 3, "is_polar": false, "nearest_neighbours_Å": {"Pa–Sb": 3.06, "Ce–Sb": 3.22, "Ba–Sb": 3.45}, "neighbours": {"Ba1": "6 Sb (4 at 3.56 and 2 at 3.59 Å) [octahedron, angles 81 to 99°]", "Ba2": "6 Sb (2 at 3.45 and 4 at 3.46 Å) [octahedron, angles 80 to 100°]", "Ce": "6 Sb at 3.22 Å [octahedron, angles 83 to 97°]", "Pa": "6 Sb (2 at 3.06 and 4 at 3.11 Å) [octahedron, angles 83 to 97°]", "Sb1": "1 Pa at 3.06 Å, 2 Ce at 3.22 Å and 3 Ba (2 at 3.46 and 1 at 3.59 Å)", "Sb2": "2 Pa at 3.11 Å, 1 Ce at 3.22 Å and 3 Ba (1 at 3.45 and 2 at 3.56 Å)"}, "lowest_mixture_of_other_formulas": [{"formula": "Ba2PaSb3", "space_group": "Fddd", "share_of_atoms": 0.75, "formation_energy_eV_per_atom": -1.071, "structure_is_by_analogy": true}, {"formula": "CeSb", "space_group": "Fm-3m", "share_of_atoms": 0.25, "formation_energy_eV_per_atom": -1.364, "structure_is_from": "the Materials Project"}], "energy_above_that_mixture_meV_per_atom": 3}, "notes_on_the_results": {"notes": ["The formation energy is relative to bcc Ba, fcc Ce, tetragonal Pa and rhombohedral Sb.", "The magnetic order is undecided, since the lowest states are too close to rank with confidence.", "In our tests on intermetallic compounds and pnictides of trivalent Ce, HSE06 closed so narrow a gap in about half, and widened it in most others. So the gap in r²SCAN+rVV10 can be too wide as well as too narrow, and the crystal may be a metal."]}, "run_times": {"relaxation_and_ground_state": ["The learned potential PET-MAD, first guess at the structure, which DFT may not use (8 atoms): 9 s on 4 vCPUs (Intel Xeon).", "r²SCAN+rVV10 single point, 2 runs (8 atoms): 22 s (120 k-points, light settings) and 25 s (32 k-points, spin-polarised) on 4 vCPUs (Intel Xeon).", "r²SCAN+rVV10 relaxation, 4 runs (spin-polarised): from 2.0 min (16 atoms, 160 k-points, 2 steps) to 6.1 min (8 atoms, 140 k-points, 6 steps) on 16 vCPUs, summing to 14 min.", "r²SCAN+rVV10 relaxation, 2 runs (16 atoms, spin-polarised, 2 steps): 9.5 min (160 k-points) and 21 min (72 k-points) on 32 vCPUs (Intel Xeon).", "r²SCAN+rVV10 single point, 15 runs (spin-polarised): from 27 s (8 atoms, 120 k-points, light settings) to 26 min (16 atoms, 72 k-points) on 16 vCPUs, summing to 47 min.", "r²SCAN+rVV10 single point with band energies, 4 runs (16 atoms, spin-polarised): from 95 s (48 k-points, bands at 12 k-points) to 8.5 min (160 k-points, bands at 120 k-points) on 16 vCPUs (Intel Xeon), summing to 21 min.", "r²SCAN+rVV10+SOC single point with band energies, 2 runs (16 atoms, 48 k-points): 2.4 min (bands at 12 k-points) and 3.8 min (with a search for the band edges over many further k-points) on 16 vCPUs (Intel Xeon).", "Together these used 40 vCPU-hours."]}}